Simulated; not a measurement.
{"formula": "IrAgZn2", "space_group": "P4/mmm", "property": "relaxed structure and formation energy", "method": {"name": "r²SCAN", "program": "our DFT code", "known_error": "On alloys and other crystals with few anions or none in our tests, it missed measured formation enthalpies by 0.05 eV per atom and volumes by 1.5% on average. Its competing phases and elements may have used any of our builds. Put on one zero, their energies agreed within 0.13 meV per atom in nine of ten, but about one magnetic run in fifty ended in another state."}, "notes": ["A learned potential took the relaxation's first steps, and DFT finished it. No distortion of lower symmetry was looked for, except any that an order of spins or orbitals brings, so the crystal may be unstable against one.", "The values with spin–orbit coupling rest on a further run, with no atom moved. All the others leave it out. In our tests on six compounds, our DFT code and VASP differed by 0.01 eV per atom on average in the coupling's effect on the formation energy.", "The hull is built from a list of measured and predicted phases of these elements, in the same method. Most of those were relaxed by a learned potential and then loosely by DFT, which in a few left the potential's cell as it was.", "In our tests the cohesive energies of 22 transition metals missed by 0.4 eV per atom on average, and a compound carries its elements' errors in proportion.", "The states at the Fermi level are averaged over about 0.1 eV.", "The formation energy is relative to fcc Ir, fcc Ag and hcp Zn."], "values": {"formation_energy_eV_per_atom": -0.166, "energy_above_hull_meV_per_atom": 56, "cohesive_energy_eV_per_atom": 3.4, "band_gap_eV": 0.0, "states_at_fermi_level_per_eV_per_atom": 0.25, "unenhanced_sommerfeld_coefficient_mJ_per_K2_per_mol_of_atoms": 0.6, "density_g_per_cm3": 12.53, "volume_Å3_per_atom": 14.27, "magnetic_order": "none", "formation_energy_with_spin_orbit_eV_per_atom": -0.155, "band_gap_with_spin_orbit_eV": 0.0, "states_at_fermi_level_with_spin_orbit_per_eV_per_atom": 0.26, "dimensions_of_bonding": 3, "is_polar": false, "nearest_neighbours_Å": {"Ag–Zn": 2.65, "Ir–Zn": 2.65}, "neighbours": {"Ir": "8 Zn at 2.65 Å, 2 Ir at 3.03 Å and 4 Ag at 3.07 Å", "Ag": "8 Zn at 2.65 Å, 2 Ag at 3.03 Å and 4 Ir at 3.07 Å", "Zn": "4 Ir at 2.65 Å, 4 Ag at 2.65 Å and 6 Zn (2 at 3.03 and 4 at 3.07 Å)"}, "lowest_mixture_of_other_formulas": [{"formula": "Ir4Zn9", "space_group": "I4/mmm", "share_of_atoms": 0.65, "formation_energy_eV_per_atom": -0.305, "structure_is_from": "our own calculations"}, {"formula": "Ag", "share_of_atoms": 0.25}, {"formula": "IrZn", "space_group": "C2/m", "share_of_atoms": 0.1, "formation_energy_eV_per_atom": -0.24, "structure_is_from": "OQMD"}], "energy_above_that_mixture_meV_per_atom": 56}, "structure": {"cell": {"a": 4.34, "c": 3.031}, "sites": [["Ir", "1a", 0, 0, 0], ["Ag", "1c", 0.5, 0.5, 0], ["Zn", "2e", 0, 0.5, 0.5]], "relaxed_in": "r²SCAN", "before_relaxation": {"source": "a calculated one from the Alexandria database", "space_group": "P4/mmm", "cell": {"a": 4.408, "c": 3.051}, "sites": [["Ir", "1a", 0, 0, 0], ["Ag", "1c", 0.5, 0.5, 0], ["Zn", "2e", 0, 0.5, 0.5]]}}, "notes_on_the_results": {"notes": ["Another structure of this formula, one built by analogy with a form of IrCuZn₂, in space group Fm-3m, lies 37 meV per atom above the crystal.", "No lower state came from starting with parallel spins."]}, "run_times": {"relaxation_and_ground_state": ["The learned potential PET-MAD, first guess at the structure, which DFT may not use (4 atoms): 18 s on 4 vCPUs (AMD EPYC).", "Our DFT code, r²SCAN single point, 4 runs (4 atoms): from 7 s (512 k-points, light settings) to 10 s (512 k-points, spin-polarised, light settings) on 4 vCPUs (Intel Xeon), summing to 33 s.", "Our DFT code, r²SCAN relaxation (4 atoms, 648 k-points, 5 steps): 11 s on 4 vCPUs (Intel Xeon).", "Our DFT code, r²SCAN relaxation (4 atoms, 3,630 k-points, 6 steps): 12 s on 16 vCPUs (AMD EPYC).", "Our DFT code, r²SCAN single point with band energies (4 atoms, 784 k-points, bands at 344 k-points): 12 s on 4 vCPUs (Intel Xeon).", "Our DFT code, r²SCAN single point with density of states (4 atoms, 2,662 k-points): 18 s on 4 vCPUs (Intel Xeon).", "Our DFT code, r²SCAN+SOC single point with density of states (4 atoms, 2,662 k-points): 16 s on 16 vCPUs (AMD EPYC).", "Together these used 14 vCPU-minutes."]}}